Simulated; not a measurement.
{"film": "CuAl", "face": "η₂-CuAl(001)", "precursor": "[Cu(iPr-amd)]2", "co_reactants": ["Al(CH3)2Cl", "H2"], "abbreviations": {"HiPr-amd": "N,N'-diisopropylacetamidine, C8H18N2", "iPr-amd": "N,N'-diisopropylacetamidinate, C8H17N2"}, "about": "A calculated cycle of thermal atomic layer deposition (ALD), in growth on one face of the film itself, so it says nothing of nucleation on another material. Its values are calculated, and use a measurement only where they say so. The precursor and the process may never have been tried, and volatility wasn't calculated. * marks an adsorbed species, (g) a gas and (s) a solid. Formulas show which atoms are joined, and no multiple bonds.", "caveat": "In rev-vdW-DF2's tests of this slab with Cl, CO and an adatom, a finer k-mesh than the energies' moved an energy of adsorption by up to 0.02 eV (1.6%), a wider cell (where the site was the same) by 0.01 eV (1.1%), and more held layers by 0.05 eV (3.6%), where the percentages are of those energies' mean size. The film is taken to be this form of the crystal, though it may grow in another, or be amorphous.", "series": ["Thermal ALD on η₂-CuAl(001) with Al(CH3)2Cl and then H2, in which the metal's precursor changes", "Thermal ALD on η₂-CuAl(001) from [Cu(iPr-amd)]2, in which the co-reactant changes", "Thermal ALD from [Cu(iPr-amd)]2 and Al(CH3)2Cl and then H2, in which the film or its face changes"], "conditions": "[Cu(iPr-amd)]2 at 10 Pa for 2 s, then Al(CH3)2Cl at 100 Pa for 10 s, then H2 at 100 Pa for 10 s, each followed by 5 s in vacuum. Single Cu(iPr-amd) units are in equilibrium with larger molecules, which are taken to land as such units with no barrier. Single Al(CH3)2Cl units are in equilibrium with larger molecules, which are taken to land as such units with no barrier.", "method": {"slab": "The slab was cut from the crystal at rev-vdW-DF2's lattice (a = 12.064, b = 4.085, c = 6.914 Å), and is 11.3 Å thick, with its lowest 70% of atoms held and Al and Cu outermost. That cell is monoclinic, with β = 124.9°. In rev-vdW-DF2 it had the lowest surface energy of 43 endings of 6 low-index faces that aren't polar, each in its smallest cell, at chemical potentials midway between those of the film's equilibria with its two neighbouring solids.", "dft": "Plane-wave PAW DFT in our DFT code. Each adsorbed fragment and each step was calculated alone on a slab about 11 to 14 Å wide. Learned potentials proposed poses and paths, and rev-vdW-DF2 gave the structures and the adsorbates' harmonic vibrations. r²SCAN+rVV10, optB88-vdW and RPBE are single points on those. optB88-vdW is close kin to rev-vdW-DF2, so their agreement shows little. RPBE has no dispersion, and can leave a molecule unbound on those structures, which acts as a false barrier to its landing, so its kinetics means little for bulky precursors.", "network": "The steps were listed by rule: the loss of each ligand, the scissions of small fragments, chosen transfers of H and of ligands, and the ways to volatile products. A step outside that list may be faster. A metal complex or silane that any of our cycles doses is taken only in the pose in which it lands, even where a step makes it on the face. Some have a form that is lower by 0.2 to about 2 eV, so such a step can be far too slow. A larger ligand breaks down only by the one or two routes that a rough search with the learned potential PET-MAD found easiest, and takes H in one order. That choice matters: for one Ru precursor, adding other cycles' carbon fragments cut the growth 7 to 600 times, and the precursor's own deposition thousands of times. The co-reactant by itself runs on all this cycle's steps, which depend on the precursor's ligands, so its own deposit, and whether growth counts as self-limited, can differ greatly between cycles on one face.", "rates": "Harmonic transition-state theory, on the adsorbates' own modes less a saddle's lowest, with those under 50 cm⁻¹ raised to that, and ideal gases with their full entropy. There's no tunnelling, and equivalent paths count once. Diffusion and a molecule's landing in its adsorbed state are assumed to have no barrier. An atom joins or leaves a solid, with no barrier, as a bare adatom. On a flat face a lone one usually lies well above the solid, so the last ligand may leave more easily at a real step or island. A metal atom can also do so with one of the face's O, as at a kink, and in a further run with one halogen. Either can give etching, which may or may not be real. Where DFT's layers of a compound film's own elements, or of Al or Zn, gather into islands, atoms also pass straight between those and the solids, which can speed etching as well as growth, though a step's values are a lone adatom's. Other atoms first have to leave theirs.", "simulation": "Our own mean-field rate equations, with 15 sites a nm² and nothing fitted to measurements, ran from the clean face for up to 100 cycles. Residues can go on building up for thousands, so even a growth that isn't marked as still changing may later fall, or stop. By-products never return, one with a metal, Si or B but no C or H leaves no faster than its vapour pressure in that functional allows (where it isn't also a reactant, and the calculated solids and 100 Pa of O2 can make it up; RPBE's is often many powers of ten above the others', and can give false etching), and the face keeps its structure. In a cycle, residues stay on top and block the face, and a solid that their chemical potentials favour is only noted. The precursor was also run by itself, on the steps that all its cycles on this face share, and once more with its metal's carbides, nitrides, oxides and phosphides free to grow and one atomic layer of the film within reach. Any carbon of its own can also become graphite, with no barrier, in a third such run, and in no other. In those three its own O, and its N except on a nitride, are crowded as its other fragments are. No other solid has a surface of its own, so the model can miss the growth of an oxide that ends a real window. The cycles ended sooner only where they repeated exactly, or were very slow to integrate. Any others are marked as still changing if their deposit varied by over 5% plus 0.005 atoms a nm² in the last 30, unless they swing. A swing's mean can depend on the time steps. The metal and each calculated compound of the film's two elements can grow, with no barrier to nucleation or to mixing, though a bare metal atom reaches a compound only through its pure solid, and one atomic layer of the earlier film can react in each cycle, or in the whole of a reactant's run by itself. Many windows rest on that depth. Bare foreign adatoms that are under 1e-20 a site name no solid, unless the face also holds islands of them, or bare carbon chains.", "crowding": "A fragment's binding weakens as in DFT's layers of it, or of one with the same two or more atoms other than H, and steeply beyond the densest, which a small cell can make too sharp for a large ligand. Any other, and NH3, is raised by the layer's spreading pressure times its van der Waals footprint, and if it's volatile by at most its binding. Any attraction in DFT's layers is left out, unless single atoms gather into islands. A gas with a calculated vapour pressure counts as volatile above 1e-4 Pa, a sharp switch that can itself start or stop the growth. Only this cycle's own layers lend their curves, so another cycle on this face may crowd the same fragment differently. A molecule that may lie on top of the layer takes almost no room, so one that evaporates slowly can pile up past a layer. A metal complex's saddle is raised as its reactants are, and any other by the mean of its two sides. There are no hydrogen bonds between unlike species, so NH3 and H2O are hindered too much. In 5678 of our rev-vdW-DF2 calculations of a fragment or a saddle in a layer of another, made after this rule was chosen, the mean rise was 0.52 eV, and 0.80 eV by this rule, whose mean error was 0.50 eV (77% of the rises' mean size). 40% of those layers were of O, CO, Cl or F, and 75% on pure metals. A full layer can jam, since a step's products need their whole size in it, which can give a false lack of growth. Growth can be very sensitive to those sizes: making one residue 7% smaller cut one cycle's a hundredfold, and giving fragments that differ only in H their own sizes, in place of one, moved some onsets by over 200 K, in several functionals alike. The model also assumes that H crowds only H, that bare metal atoms crowd only each other, that a co-reactant's own O, N, halogen, Si, B, Al or Zn species crowd only each other (but for O beside a halide or oxide precursor), and that all the rest crowd each other. In DFT's layers those groups do crowd each other. The assumption stands in for a real layer's defects and for reactions on top of it, so the groups' amounts can add up to more than a real face holds. One further run has a single group. Where a layer was calculated in two cells, and its lone fragment binds more strongly in the wider one than in the narrower, that gain is left out, as is any smaller repulsion."}, "checks_against_measurements": ["This model missed our pass mark against published processes (70% of each outcome right, and temperatures within 50 K, better than guessing their median and 75% in order). So did an earlier version, whose cases guided its changes. It ran at its own doses, on flat faces, and is fitted to no case, but wasn't built blind to any. Growth counted, self-limited or not, at any temperature that the paper tried, unless one foreign solid stayed favoured. The figures are rev-vdW-DF2's. Its new cases are too few for a pass. Of 6 processes that grew the metal, it grew it in 3, but all of those are just old cases with one more dose. In 6 that grew an oxide or a nitride, it grew no metal, but nothing else either. For 7 precursors, its temperatures of decomposition were a mean 219 K from the published ones (42% of the absolute temperature; +162 K with its sign), or 120 K (23%; +40 K) if their carbon can become graphite, against 85 K for guessing their median. Many of the published ones are only upper bounds, and one is disputed. On the old cases, which are no test of the changes, it grew the metal in 19 of the 24 that did (RPBE in 4, and rev-vdW-DF2 in 2 if every adsorbate crowds every other), and wrongly in 3 of the 11 that didn't. It was off by 78 K (16%; +58 K) in 18 lowest reported temperatures of growth, against 47 K for guessing, and by 267 K (50%; +255 K) in 8 of decomposition, or 126 K (24%; +37 K) with graphite, against 86 K. Temperatures outside 50 to 650 °C count as those ends, and without graphite 9 of the 15 precursors didn't decompose below 650 °C. Most of the processes that grew the metal burn the ligands of Ru, Rh or Ir, and none confirms the model's growth from a chloride, or of a silicide or an aluminide.", "The model also missed our pass mark on published processes for Co, Cu, Ni, Pt, W and four nitrides, with no silicide or aluminide among them. They were listed beforehand, but the model was then changed after runs on closely related cycles, and a few weren't calculated. In rev-vdW-DF2 it grew the metal in 13 of 15 that did (7 if every adsorbate crowds every other, and 4 in RPBE), though two of those were only a Cu precursor's own decomposition. The count stayed at 13 until more of nitrogen's steps were added, which made it 14, but that came after these results had been seen, so the gain is no test. It grew the metal in just 2 of 12 more that had been set aside as poorer tests. It grew a conducting nitride in 2 of 10 that did, and only from 450 °C. Of 28 that gave an oxide, another nitride or nothing, it wrongly grew the conductor in 11 (4 with that crowding), and nothing in 14. With O₂ or O₃ as the only co-reactant, all 12 processes of Co, Cu, Ni and W really gave oxides, but it gave the metal in 7. It was off by a mean 122 K (23% of the absolute temperature; +89 K with its sign) in 11 lowest reported temperatures of growth, most of all on the nitrides, against 79 K for guessing their median. In 11 temperatures of decomposition, many only bounds and none on Cu or Ni, it was off by 264 K (51%; +264 K), or 135 K (26%; +84 K) with graphite, against 66 K. Those figures count as 650 °C the 2 that didn't grow below that, and the 7 that didn't decompose (1 with graphite).", "Against the tabulated enthalpies of 26 whole reactions of 12 precursors (halides, carbonyls and RuO₄), for each molecule of precursor, the mean absolute error was 1.57 eV (47% of the mean size) in rev-vdW-DF2, 1.59 (47%) in r²SCAN+rVV10, 1.94 (57%) in optB88-vdW and 1.76 (52%) in RPBE. Every one was too far uphill in every method, so the methods' spread doesn't show this error. VASP repeated three of them in all but RPBE, and was a further 0.05 to 0.36 eV uphill (2% to 13% of the error). In rev-vdW-DF2, 93 differences between them of over 0.3 eV (5.1 on average) were 15% off, and 95% had the right sign. So rev-vdW-DF2 missed our pass mark (0.5 eV and 15%). For 3 that burn two precursors' ligands, the mean absolute error was 5.53 eV (8.9% of the mean size) in rev-vdW-DF2, 4.46 (7.1%) in r²SCAN+rVV10, 5.67 (9.1%) in optB88-vdW and 4.88 (7.8%) in RPBE. So rev-vdW-DF2 missed our pass mark (the same).", "Against 15 barriers of small molecules on Ru, Rh, Ir and NiAl, derived from measurements (three are those of functionals that match molecular beams, one of them RPBE), the mean absolute error was 0.41 eV (46% of the mean size) in rev-vdW-DF2, 0.50 (55%) in r²SCAN+rVV10, 0.35 (39%) in optB88-vdW and 0.16 (18%) in RPBE. On average rev-vdW-DF2 put the 7 from the gas 0.56 eV (77%) too low, the 5 splittings on the surface 0.29 eV (31%) too low and the 3 recombinations 0.28 eV (22%) too high. In rev-vdW-DF2, 29 differences between them of over 0.2 eV (0.87 on average) were 58% off, and 86% had the right sign. So rev-vdW-DF2 missed our pass mark (0.2 eV and 25%, with differences under 50% off and 85% right in sign). RPBE met it. Trends between faces are barely tested. No measured case had a halogen, a precursor or a large ligand, or was on Mo or a silicide.", "Against 9 binding energies of H, O and small molecules on Ru, Rh and Ir, derived from measurements, the mean absolute error was 0.33 eV (29% of the mean size) in rev-vdW-DF2, 0.49 (43%) in r²SCAN+rVV10, 0.33 (29%) in optB88-vdW and 0.29 (25%) in RPBE. In rev-vdW-DF2, all of them were too strong. RPBE's error is mostly that of NH₃ and two alkanes, which it binds too weakly or not at all. In rev-vdW-DF2, 7 differences between them of over 0.2 eV (0.61 on average) were 25% off, and 100% had the right sign. So rev-vdW-DF2 missed our pass mark (0.2 eV and 25%, with differences under 50% off and 85% right in sign). Trends between faces are barely tested. No measured case had a halogen, a precursor or a large ligand, or was on Mo or a compound."], "this_network": {"fragments": 109, "steps": {"with a saddle": 152, "with no saddle on their lowest proposed path": 1, "dropped, since a fragment of theirs falls apart by itself": 1}, "layers": 17}, "how_steps_are_given": "Each functional's list is the reaction energy and the barrier (electronic, in eV), and log10 of the rate constant per second at 200, 300 and 400 °C. All are for the bare face, and count from reactants that lie apart, so crowding changes them. A rate is the constant times each reactant's coverage, and a landing's is for one site at its dose's pressure. The bonds and the prefactor are rev-vdW-DF2's, and the prefactor goes with the electronic barrier at 300 °C. The lists of fastest steps rank only scissions, chosen transfers and desorption, and not additions or most other reverse steps, which may be faster.", "cycle": {"simulation": "rev-vdW-DF2's at 350 °C", "outcome": "self-limited growth, off the film's composition, with solid C favoured", "its last cycle's balance for each Cu atom, to two figures, without traces but with side reactions, which an endless supply of gas can make huge": "0.5 [Cu(iPr-amd)]2(g) + 1300 [Al(CH3)2Cl]2(g) + 890000 Al(CH3)2Cl(g) → 0.11 Cu9Al4(s) + 0.96 Al(iPr-amd)Cl2(g) + 450000 Al(CH3)3(g) + 0.11 AlH(CH3)2(g) + 450000 Al(CH3)Cl2(g) + 68 AlCl3(g) + 5.3 AlCl(g) + 0.06 CH2CNH(g) + 13 CH3(g)", "route": "One closed route along that cycle's net flows, for one unit of Cu9Al4. Others run beside it, so its net reaction needn't be the balance. On balance this route takes up no H2.", "net": {"reaction": "9/2 [Cu(iPr-amd)]2(g) + 9 [Al(CH3)2Cl]2(g) → Cu9Al4(s) + 9 Al(iPr-amd)Cl2(g) + 5 Al(CH3)3(g) + 21 CH3(g)", "electronic energy, and free energy at 200, 300 and 400 °C with each gas at 1 bar, in eV": {"rev-vdW-DF2": [28.65, 10.5, 7.19, 3.93], "r²SCAN+rVV10": [24.12, 5.97, 2.66, -0.61], "optB88-vdW": [29.1, 10.96, 7.65, 4.38], "RPBE": [24.24, 6.09, 2.78, -0.48]}, "agreement": "The functionals agree on the sign at 300 °C, where they differ by up to 4.99 eV, or 98% of its mean size.", "by_other_methods": {"about": "Enthalpy at 298 K, partly from measurement. The gases and the solid's free atoms are in each method, in Gaussians, with rev-vdW-DF2's vibrations. The atoms condense by their elements' measured enthalpies of sublimation (CRC Handbook, 2000), and a compound forms from its elements in rev-vdW-DF2. It has no spin–orbit coupling, whose lowering of a heavy atom would put deposition further downhill. No rate or simulation uses it. Against the tabulated enthalpies of 12 reductions of gaseous halides and oxides by H₂, the mean absolute error was 0.46 eV (20% of the mean size) in ωB97M-V, 0.55 (23%) in ωB97M(2) and 0.35 (15%) in CCSD(T). So ωB97M-V missed our pass mark (0.5 eV and 15%). On the 26 reactions by which the slabs' methods were checked, the mean absolute error was 0.72 eV (21% of the mean size) in ωB97M-V, 0.85 (25%) in ωB97M(2) and 0.32 (9.4%) in CCSD(T). On the 3 that burn ligands, the mean absolute error was 1.68 eV (2.7% of the mean size) in ωB97M-V, 1.68 (2.7%) in ωB97M(2) and 0.32 (2.1%) in CCSD(T) (on the 1 that gave a value). No scored case had Rh or Ir.", "enthalpy_at_25_°C_eV": {"ωB97M-V": 27.8, "ωB97M(2)": 30.85}}}, "doses": [{"dose": "[Cu(iPr-amd)]2", "sum": "9/4 Cu9Al4(s) + 9/2 [Cu(iPr-amd)]2(g) + 18 Cl* → 9 Al(iPr-amd)Cl2(g) + 117/4 Cu*", "steps": [{"step": "[Cu(iPr-amd)]2(g) → 2 Cu(iPr-amd)*", "times": "9/2", "rev-vdW-DF2": [-4.18, 0.0, 3.6, 3.6, 3.5], "r²SCAN+rVV10": [-4.56, 0.0, 3.6, 3.6, 3.5], "optB88-vdW": [-4.41, 0.0, 3.6, 3.6, 3.5], "RPBE": [-1.77, 0.0, 3.6, 3.6, 3.5]}, {"step": "Cu(iPr-amd)* → Cu* + iPr-amd*", "times": "9", "rev-vdW-DF2": [-0.21, 0.81, 3.8, 5.3, 6.4], "r²SCAN+rVV10": [0.0, 1.06, 1.2, 3.2, 4.6], "optB88-vdW": [-0.29, 0.73, 4.7, 6.0, 7.0], "RPBE": [-0.18, 0.96, 2.3, 4.0, 5.3], "bonds_at_the_saddle": "Cu–N 3.22 Å", "log10_prefactor": 12.5}, {"step": "1/4 Cu9Al4(s) → 9/4 Cu(s) + Al*", "times": "9", "reaction_energy_eV": {"rev-vdW-DF2": 0.84, "r²SCAN+rVV10": 1.13, "optB88-vdW": 0.69, "RPBE": 0.91}}, {"step": "Al* + iPr-amd* → Al(iPr-amd)*", "times": "9", "rev-vdW-DF2": [0.44, 1.07, 1.5, 3.5, 4.9], "r²SCAN+rVV10": [0.37, 1.17, 0.4, 2.6, 4.1], "optB88-vdW": [0.51, 1.11, 1.1, 3.1, 4.6], "RPBE": [0.43, 1.29, -0.8, 1.5, 3.2], "bonds_at_the_saddle": "Al–N 2.53 Å", "log10_prefactor": 12.9}, {"step": "Al(iPr-amd)* + Cl* → Al(iPr-amd)Cl*", "times": "9", "rev-vdW-DF2": [-0.73, 0.25, 9.5, 10.0, 10.3], "r²SCAN+rVV10": [-0.89, 0.24, 9.6, 10.0, 10.4], "optB88-vdW": [-0.78, 0.26, 9.4, 9.9, 10.2], "RPBE": [-0.21, 0.37, 8.2, 8.9, 9.4], "bonds_at_the_saddle": "Al–Cl 3.15 Å", "log10_prefactor": 12.2}, {"step": "Al(iPr-amd)Cl* + Cl* → Al(iPr-amd)Cl2*", "times": "9", "rev-vdW-DF2": [0.51, 0.52, 7.8, 8.9, 9.6], "r²SCAN+rVV10": [0.45, 0.47, 8.3, 9.3, 9.9], "optB88-vdW": [0.6, 0.6, 6.9, 8.1, 9.0], "RPBE": [0.23, 0.23, 11.0, 11.5, 11.8], "bonds_at_the_saddle": "Al–Cl 2.89 Å", "log10_prefactor": 13.4}, {"step": "Al(iPr-amd)Cl2* → Al(iPr-amd)Cl2(g)", "times": "9", "rev-vdW-DF2": [1.69, 1.69, 2.0, 5.0, 7.1], "r²SCAN+rVV10": [1.83, 1.83, 0.6, 3.9, 6.1], "optB88-vdW": [1.84, 1.84, 0.5, 3.8, 6.0], "RPBE": [-0.27, 0.0, 13.0, 13.1, 13.1], "log10_prefactor": 19.9}, {"step": "Cu(s) → Cu*", "times": "81/4", "reaction_energy_eV": {"rev-vdW-DF2": 0.56, "r²SCAN+rVV10": 0.84, "optB88-vdW": 0.5, "RPBE": 0.47}}]}, {"dose": "Al(CH3)2Cl", "sum": "9 [Al(CH3)2Cl]2(g) + 117/4 Cu* → 13/4 Cu9Al4(s) + 5 Al(CH3)3(g) + 21 CH3(g) + 18 Cl*", "steps": [{"step": "[Al(CH3)2Cl]2(g) → 2 Al(CH3)2Cl*", "times": "9", "rev-vdW-DF2": [-1.94, 0.0, 4.4, 2.6, 1.0], "r²SCAN+rVV10": [-2.22, 0.0, 4.7, 3.8, 2.2], "optB88-vdW": [-1.97, 0.0, 4.5, 3.0, 1.4], "RPBE": [-0.6, 0.0, 1.1, -0.8, -2.5]}, {"step": "Al(CH3)2Cl* → Al(CH3)2* + Cl*", "times": "18", "rev-vdW-DF2": [0.17, 0.46, 8.4, 9.2, 9.8], "r²SCAN+rVV10": [0.27, 7.5, 8.5, 9.2], "optB88-vdW": [0.15, 0.44, 8.6, 9.4, 10.0], "RPBE": [0.18, 0.47, 8.3, 9.2, 9.8], "bonds_at_the_saddle": "Al–Cl 3.79 Å", "log10_prefactor": 13.3}, {"step": "Al(CH3)2* → Al(CH3)* + CH3*", "times": "13", "rev-vdW-DF2": [-0.18, 0.36, 9.6, 10.2, 10.7], "r²SCAN+rVV10": [0.06, 0.47, 8.4, 9.3, 9.9], "optB88-vdW": [-0.29, 0.32, 10.1, 10.7, 11.1], "RPBE": [-0.4, 0.3, 10.3, 10.8, 11.3], "bonds_at_the_saddle": "Al–C 3.56 Å", "log10_prefactor": 13.5}, {"step": "Al(CH3)* → Al* + CH3*", "times": "13", "rev-vdW-DF2": [-0.15, 0.39, 7.7, 8.5, 9.0], "r²SCAN+rVV10": [-0.12, 0.43, 7.3, 8.1, 8.7], "optB88-vdW": [-0.17, 0.39, 7.8, 8.5, 9.0], "RPBE": [0.01, 0.63, 5.2, 6.3, 7.1], "bonds_at_the_saddle": "Al–C 3.16 Å", "log10_prefactor": 11.9}, {"step": "Al(CH3)2* + CH3* → Al(CH3)3*", "times": "5", "rev-vdW-DF2": [0.28, 0.33, 8.5, 9.1, 9.6], "r²SCAN+rVV10": [0.12, 0.24, 9.6, 10.0, 10.3], "optB88-vdW": [0.32, 0.35, 8.4, 9.0, 9.5], "RPBE": [0.28, 0.32, 8.7, 9.3, 9.7], "bonds_at_the_saddle": "Al–C 2.78 Å", "log10_prefactor": 12.1}, {"step": "Al(CH3)3* → Al(CH3)3(g)", "times": "5", "rev-vdW-DF2": [1.25, 1.25, 5.7, 7.9, 9.4], "r²SCAN+rVV10": [1.51, 1.51, 2.9, 5.6, 7.4], "optB88-vdW": [1.26, 1.26, 5.6, 7.8, 9.3], "RPBE": [0.37, 0.37, 13.0, 13.1, 13.1], "log10_prefactor": 18.9}, {"step": "CH3* → CH3(g)", "times": "21", "rev-vdW-DF2": [2.46, 2.46, -9.4, -5.0, -2.0], "r²SCAN+rVV10": [2.31, 2.31, -7.8, -3.7, -0.9], "optB88-vdW": [2.5, 2.5, -9.7, -5.3, -2.2], "RPBE": [2.09, 2.09, -5.4, -1.8, 0.8], "log10_prefactor": 16.6}, {"step": "Cu* → Cu(s)", "times": "117/4", "reaction_energy_eV": {"rev-vdW-DF2": -0.56, "r²SCAN+rVV10": -0.84, "optB88-vdW": -0.5, "RPBE": -0.47}}, {"step": "9/4 Cu(s) + Al* → 1/4 Cu9Al4(s)", "times": "13", "reaction_energy_eV": {"rev-vdW-DF2": -0.84, "r²SCAN+rVV10": -1.13, "optB88-vdW": -0.69, "RPBE": -0.91}}]}]}, "competing_reactions": {"fastest_steps_of_each_reactant_and_ligand": {"Cu(iPr-amd)*": [{"step": "Cu(iPr-amd)* → Cu* + iPr-amd*", "values": "as above"}, {"step": "Cu(iPr-amd)* → Cu(CH3CH(CH3)NC(CH2)NCH(CH3)CH3)* + H*", "rev-vdW-DF2": [0.15, 1.22, 1.8, 3.7, 5.1], "r²SCAN+rVV10": [0.27, 1.24, 1.6, 3.6, 4.9], "optB88-vdW": [0.04, 1.24, 1.6, 3.6, 4.9], "RPBE": [0.4, 1.6, -2.2, 0.4, 2.3], "bonds_at_the_saddle": "C–H 1.59 Å", "log10_prefactor": 14.5}, {"step": "Cu(iPr-amd)* + H* → Cu* + HiPr-amd*", "rev-vdW-DF2": [0.21, 1.36, -1.3, 1.2, 2.9], "r²SCAN+rVV10": [0.45, 1.39, -1.6, 0.9, 2.7], "optB88-vdW": [0.17, 1.49, -2.6, 0.1, 2.0], "RPBE": [0.45, 1.44, -2.1, 0.5, 2.4], "bonds_at_the_saddle": "Cu–N 2.07 Å, N–H 1.41 Å", "log10_prefactor": 13.2}, {"step": "Cu(iPr-amd)* → Cu(iPr-amd)(g)", "rev-vdW-DF2": [4.29, 4.29, -24.9, -17.2, -11.7], "r²SCAN+rVV10": [4.74, 4.74, -29.7, -21.1, -15.1], "optB88-vdW": [4.44, 4.44, -26.5, -18.5, -12.9], "RPBE": [2.65, 2.65, -7.5, -2.8, 0.5], "log10_prefactor": 20.6}], "Al(CH3)2Cl*": [{"step": "Al(CH3)2Cl* → Al(CH3)2* + Cl*", "values": "as above"}, {"step": "Al(CH3)2Cl* → Al(CH3)Cl* + CH3*", "rev-vdW-DF2": [-0.12, 7.1, 8.1, 8.8], "r²SCAN+rVV10": [0.09, 0.65, 6.0, 7.2, 8.0], "optB88-vdW": [-0.2, 0.54, 7.2, 8.2, 8.9], "RPBE": [-0.18, 0.59, 6.7, 7.7, 8.5], "bonds_at_the_saddle": "Al–C 2.60 Å", "log10_prefactor": 12.9}, {"step": "Al(CH3)2Cl* → Al(CH3)2Cl(g)", "rev-vdW-DF2": [1.61, 1.61, 1.6, 4.4, 6.4], "r²SCAN+rVV10": [1.83, 1.83, -0.8, 2.5, 4.7], "optB88-vdW": [1.65, 1.65, 1.2, 4.1, 6.1], "RPBE": [0.77, 0.77, 10.6, 11.8, 12.7], "log10_prefactor": 18.6}], "H2*": [{"step": "H2* → H2(g)", "rev-vdW-DF2": [0.05, 0.05, 12.0, 12.0, 11.9], "r²SCAN+rVV10": [0.05, 0.05, 12.1, 12.0, 11.9], "optB88-vdW": [0.06, 0.06, 11.9, 11.9, 11.8], "RPBE": [-0.01, 0.0, 12.7, 12.5, 12.4], "log10_prefactor": 12.4}, {"step": "H2* → 2 H*", "rev-vdW-DF2": [-0.36, 0.49, 6.2, 6.9, 7.3], "r²SCAN+rVV10": [-0.34, 0.64, 4.6, 5.6, 6.2], "optB88-vdW": [-0.46, 0.47, 6.5, 7.1, 7.5], "RPBE": [-0.26, 0.63, 4.7, 5.7, 6.3], "bonds_at_the_saddle": "H–H 0.97 Å", "log10_prefactor": 11.2}], "iPr-amd*": [{"step": "iPr-amd* → CH3CH(CH3)NCCH3* + CH3CH(CH3)N*", "rev-vdW-DF2": [0.15, 1.14, 1.1, 3.1, 4.5], "r²SCAN+rVV10": [0.15, 1.31, -0.7, 1.6, 3.2], "optB88-vdW": [0.06, 1.08, 1.8, 3.6, 5.0], "RPBE": [0.15, 1.43, -1.9, 0.6, 2.3], "bonds_at_the_saddle": "C–N 1.95 Å", "log10_prefactor": 13.1}, {"step": "iPr-amd* → CH3CH(CH3)NC(CH2)NCH(CH3)CH3* + H*", "rev-vdW-DF2": [0.36, 1.44, -0.1, 2.2, 3.8], "r²SCAN+rVV10": [0.39, 1.56, -1.4, 1.1, 2.9], "optB88-vdW": [0.31, 1.43, 0.0, 2.2, 3.8], "RPBE": [0.72, 1.8, -3.9, -1.0, 1.1], "bonds_at_the_saddle": "C–H 1.87 Å", "log10_prefactor": 14.8}], "CH3*": [{"step": "CH3* → CH2* + H*", "rev-vdW-DF2": [0.47, 1.75, -4.9, -2.0, 0.1], "r²SCAN+rVV10": [0.65, 1.89, -6.4, -3.1, -0.9], "optB88-vdW": [0.37, 1.79, -5.3, -2.3, -0.1], "RPBE": [0.61, 1.88, -6.2, -3.0, -0.8], "bonds_at_the_saddle": "C–H 1.62 Å", "log10_prefactor": 13.5}, {"step": "CH3* → CH3(g)", "values": "as above"}]}, "the_precursor_alone": {"about": "One dose and purge of the precursor on the clean face at 400 °C, in rev-vdW-DF2's simulation.", "gases_given_off_less_taken_up_per_nm2": {"H2(g)": 7.9, "CH3CH(CH3)NCHCH3(g)": 2.7, "[Cu(iPr-amd)]2(g)": -2.5, "CH3CCH(g)": 0.62, "CH2CCH2(g)": 0.22, "C2H2(g)": 0.12, "CH3CH(CH3)NCCH2(g)": 0.097}, "left_on_each_nm2": {"CHCN*": 2.5, "CH2C(CH2)N*": 1.7, "Al(iPr-amd)*": 1.5, "Cu*": 0.51, "C*": 0.44, "Al*": 0.33}, "one_of_its_routes": "26/5 CuAl(s) + [Cu(iPr-amd)]2(g) → 4/5 Cu9Al4(s) + 2 Al(iPr-amd)*", "steps": [{"step": "[Cu(iPr-amd)]2(g) → 2 Cu(iPr-amd)*", "values": "as above"}, {"step": "Cu(iPr-amd)* → Cu* + iPr-amd*", "times": "2", "values": "as above"}, {"step": "Cu* → Cu(s)", "times": "2", "values": "as above"}, {"step": "9/5 CuAl(s) → 1/5 Cu9Al4(s) + Al*", "times": "26/9", "reaction_energy_eV": {"rev-vdW-DF2": 0.4, "r²SCAN+rVV10": 0.63, "optB88-vdW": 0.31, "RPBE": 0.45}}, {"step": "Al* + iPr-amd* → Al(iPr-amd)*", "times": "2", "values": "as above"}, {"step": "9/4 Cu(s) + Al* → 1/4 Cu9Al4(s)", "times": "8/9", "values": "as above"}]}, "by_thermodynamics": {"about": "Each reactant's most favourable overall reaction by itself or with the film, whatever its rate, among the calculated solids and this network's gases, by rev-vdW-DF2's free energy at 300 °C.", "[Cu(iPr-amd)]2": {"reaction": "134/5 CuAl(s) + [Cu(iPr-amd)]2(g) → 16/5 Cu9Al4(s) + 5/2 Al4C3(s) + 4 AlN(s) + 17/2 CH4(g)", "electronic energy, and free energy at 200, 300 and 400 °C with each gas at 1 bar, in eV": {"rev-vdW-DF2": [-16.46, -21.68, -22.56, -23.44], "r²SCAN+rVV10": [-18.46, -23.69, -24.56, -25.44], "optB88-vdW": [-18.21, -23.44, -24.31, -25.19], "RPBE": [-13.8, -19.03, -19.9, -20.79]}, "agreement": "The functionals agree on the sign at 300 °C, where they differ by up to 4.66 eV, or 20% of its mean size."}, "Al(CH3)2Cl": {"reaction": "Al(CH3)2Cl(g) → 1/6 Al4C3(s) + 1/3 AlCl3(s) + 3/2 CH4(g)", "electronic energy, and free energy at 200, 300 and 400 °C with each gas at 1 bar, in eV": {"rev-vdW-DF2": [-1.28, -1.12, -1.09, -1.06], "r²SCAN+rVV10": [-1.42, -1.27, -1.24, -1.2], "optB88-vdW": [-1.3, -1.15, -1.12, -1.08], "RPBE": [-0.7, -0.54, -0.51, -0.48]}, "agreement": "The functionals agree on the sign at 300 °C, where they differ by up to 0.73 eV, or 74% of its mean size."}, "H2": "none"}, "decomposition_in_the_gas": {"method": "Single points in Gaussian bases in our DFT code, on PBE0-D3(BJ) structures, for the single steps that a search with the learned potential OrbMol-v2 found likeliest. Saddles have transition-state theory's rates, and bonds that break without one a ceiling, from rejoining at every collision. The rates are for 10 Pa of the vapour in 100 Pa of N2, and are forward ones alone, so less is lost where the products rejoin. Surfaces, chains and routes of several steps aren't counted, and can be far faster. Against 5 measured rates of silanes' and aluminium alkyls' eliminations at high pressure, the rates were off by a mean factor of 18.1 in ωB97M-V, 19.8 in PBE0-D3(BJ) and 86.0 in r²SCAN-D4. As free-energy barriers, in ωB97M-V, 8 differences between them of over 0.2 eV (0.68 on average) were 29% off, and 100% had the right sign. So ωB97M-V missed our pass mark (tenfold, with differences under 50% off and 85% right in sign). No transition metal's rate was checked, nor the slowing at low pressure. These rates aren't in the simulation.", "[Cu(iPr-amd)]2": {"fastest_at_400_°C": "Cu(iPr-amd) → CuH + CH3CH(CH3)NC(CH3)NC(CH3)CH3", "doubts": ["These are the rates of the route through single Cu(iPr-amd) alone, and neither the vapour's rate nor a ceiling on it: at 300 °C it's mostly oligomers, which may decompose far faster by themselves."], "log10 of the calculated channels' forward rate per second at 200, 300 and 400 °C": {"ωB97M-V": [-9.6, -4.2, -0.9], "PBE0-D3(BJ)": [-11.1, -5.0, -1.5], "r²SCAN-D4": [-12.3, -6.6, -3.1], "ωB97M(2)": [-13.4, -6.9, -2.8]}, "notes_on_the_results": {"doubts": ["The splitting of Cu2(iPr-amd)2 isn't counted as decomposition. In ωB97M-V, under 0.1% of the formula units in 10 Pa are single Cu(iPr-amd) at 100 °C, and under 0.1% at 400 °C. The total lacks their reactions with each other, and the oligomers' own channels."]}}, "Al(CH3)2Cl": {"fastest_at_400_°C": "Al(CH3)2Cl → Al(CH3)Cl + CH3", "doubts": ["Some of these results are doubtful; see the notes after them."], "log10 of a ceiling on the calculated channels' forward rate per second at 200, 300 and 400 °C": {"ωB97M-V": [-21.8, -14.8, -9.9], "PBE0-D3(BJ)": [-19.4, -12.7, -8.2], "r²SCAN-D4": [-18.0, -11.5, -7.2], "ωB97M(2)": [-21.3, -14.4, -9.6], "CCSD(T)": [-20.6, -13.8, -9.1]}, "notes_on_the_results": {"doubts": ["The splitting of Al2(CH3)4Cl2 isn't counted as decomposition. In ωB97M-V, 0.942% of the formula units in 10 Pa are single Al(CH3)2Cl at 100 °C, and 100% at 400 °C. The total lacks their reactions with each other, and the oligomers' own channels."]}}, "H2": {"fastest_at_400_°C": "H2 → 2 H", "log10 of a ceiling on the calculated channels' forward rate per second at 200, 300 and 400 °C": {"ωB97M-V": [-39.8, -31.6, -25.8], "PBE0-D3(BJ)": [-38.0, -30.1, -24.5], "r²SCAN-D4": [-39.4, -31.3, -25.6], "ωB97M(2)": [-39.8, -31.6, -25.8], "CCSD(T)": [-40.2, -31.9, -26.1]}}}}, "simulated_growth": {"about": "Simulated every 25 °C. Growth is the metal's atoms a nm² in the last cycle, and counts from 0.15. It's unlimited, as in chemical vapour deposition, if it's over 30 or if a dose of the precursor by itself still deposits over a quarter as much after 200 to 1,900 s of it, on the shared steps, which lack any traps or routes that this cycle's add. That deposit may then still be changing, by tenfold or more. What one reactant deposits otherwise is named at about that share, and etching is a net loss of the metal. Such rates assume an endless supply of gas. Self-limited growth needn't be saturated, since the cycle may clear the residues that stop a reactant by itself. A window is where growth is self-limited, the metal's share of the deposit is within 9 at.% of the film's, the precursor doesn't go on depositing with its residues, and no foreign solid is named. One is named only if it's favoured at the end of every dose (in unlimited growth, of the precursor's), among the elements and the incomplete set of compounds, nearly all binary, that were calculated. The face also has to hold over one atom a nm² of each of its foreign elements, even if only in whole ligands, so a solid may be favoured within a window too. Of several, the one that gains most for each of its atoms is named, though another may be more stable. Where the cycles swing, and no solid passes that test in all of them, one that passes it in over half of them is named. All four functionals put every checked deposition from a halide, a carbonyl or RuO4 too far uphill, by about half of its enthalpy's mean size, so a lack of growth, or etching, may be false even where they agree.", "doubt": "Any metal from the precursor by itself grows at this compound face's rates, though it would soon cover the face, so such growth may be false. As the precursor lands, a ligand already lets go of much of its hold on the metal, so its binding includes that, and its first barriers aren't those of the whole molecule. Whether a search finds such a form is partly chance, and can make similar precursors' binding differ by over 2 eV. The precursor's carbon has no sink in the model's main runs, so any that stays shuts the face, and limits the growth by assumption. A lack of deposition by the precursor alone, or a window's upper end, is therefore no sign that it's stable. In the other limit, if its carbon can also become graphite with no barrier, which may be too easy, the precursor alone first goes on depositing at 525 °C in rev-vdW-DF2. Only bare C atoms and chains become graphite, so any other fragments can jam the face, and delay that by over 100 K. Growth counts as self-limited at 625 to 650 °C in RPBE, though it's unlimited at a lower temperature. Only thresholds tell the two apart, so it may still rise in step with the dose. At 275 °C in optB88-vdW, where no growth is given, Cu starts to deposit within 200 more cycles, though perhaps not as the pure film. A functional was run so long at one temperature at most, so growth may start late at others too. Near or below the simulated amounts of CH3* and Cl*, DFT's layers rebuild the face or react, so their saturation is unsure, and a real face may go on reacting.", "rev-vdW-DF2": {"outcomes": {"50 to 75 °C": "no growth of CuAl", "100 to 275 °C": "no growth of CuAl, with solid C favoured", "300 to 450 °C": "self-limited growth, off the film's composition, with solid C favoured", "475 °C": "self-limited growth, off the film's composition", "500 to 525 °C": "self-limited growth; a dose converts or removes nearly all of the main solid within reach, so the amounts may depend on that assumed depth", "550 to 650 °C": "unlimited growth, off the film's composition, with solid C favoured"}, "°C": [100, 150, 200, 250, 300, 350, 400], "Cu in a cycle": [0, 0, 0, 0.026, 0.36, 0.4, 1.6], "Al in a cycle": [0, 0, 0, 0.013, 0.16, 0.18, 0.73], "Cu from the precursor alone, with no sink for its carbon": [0, 0, 0, 0, 0, 0.0081, 0], "Cu from the precursor alone, if its residues can form solids, and its carbon graphite, with no barrier": [0, 0, 0, 0, 0, 0.0079, 0], "still_changing_in_the_last_cycle": "50, 175, 250 and 300 °C", "earlier_cycles_that_did_grow_where_the_last_doesn't,_if_ten_or_more": {"50 °C": 32, "75 °C": 16, "275 °C": 17}, "C left in broken ligands by its first dose": [3.1, 12, 12, 12, 12, 12, 11], "at_275_°C_where_the_cycles_give_no_growth": {"left_on_each_nm2": {"CH2C(CH2)N*": 3.5, "Cl*": 2.9, "CHCN*": 0.47, "Cu*": 0.29}, "most_limiting_step": "Cu(iPr-amd)* → Cu* + iPr-amd*, in the dose and purge of [Cu(iPr-amd)]2. Its barrier on the bare face is 0.81 eV. Made ten times faster both ways, it raises the growth a few cycles later from 0.12 to 0.68, the most of 13 tried that pile up no residue. Over the last 20 of 200 more cycles the mean growth is 0.71 with that haste, and 0.14 without. It makes a bare adatom, which real growth may not need."}}, "r²SCAN+rVV10": {"outcomes": {"50 to 125 °C": "no growth of CuAl", "150 to 275 °C": "no growth of CuAl, with solid C favoured", "300 °C": "no growth of CuAl, with solid C favoured; the co-reactant by itself, from the clean face, goes on depositing its own metal", "325 to 400 °C": "the cycles deposit an excess of the co-reactant's metal, with solid C favoured; the co-reactant by itself, from the clean face, goes on depositing its own metal", "425 to 475 °C": "the cycles deposit an excess of the co-reactant's metal, off the film's composition, with solid AlN favoured; the co-reactant by itself, from the clean face, goes on depositing its own metal", "500 to 525 °C": "the cycles deposit an excess of the co-reactant's metal, off the film's composition; the co-reactant by itself, from the clean face, goes on depositing its own metal", "550 to 650 °C": "unlimited growth, off the film's composition, with solid C favoured; the co-reactant by itself, from the clean face, goes on depositing its own metal"}, "°C": [100, 150, 200, 250, 300, 350, 400], "Cu in a cycle": [0.017, 0, 0, 0.0083, 0.005, 0.051, 0.087], "Al in a cycle": [0, 0, 0, 0.04, 0.44, 6.2, 39], "Cu from the precursor alone, with no sink for its carbon": [0, 0, 0, 0, 0, 0, 0], "Cu from the precursor alone, if its residues can form solids, and its carbon graphite, with no barrier": [0, 0, 0, 0, 0, 0, 0], "atoms from Al(CH3)2Cl alone, in one dose after a long exposure of the clean face": [0, 0, 0, 0, 0.25, 3.1, 28], "still_changing_in_the_last_cycle": "100 and 300 to 325 °C", "earlier_cycles_that_did_grow_where_the_last_doesn't,_if_ten_or_more": {"125 °C": 10}, "C left in broken ligands by its first dose": [2.8, 11, 12, 14, 11, 12, 11], "at_300_°C_where_the_cycles_give_no_growth": {"left_on_each_nm2": {"Al*": 8.1, "CH2C(CH2)N*": 3.6, "Cl*": 1.5, "AlCl3*": 0.73}, "most_limiting_step": "Cu(iPr-amd)* → Cu* + iPr-amd*, in the dose and purge of [Cu(iPr-amd)]2. Its barrier on the bare face is 1.06 eV. Made ten times faster both ways, it raises the growth a few cycles later from 0.0043 to 0.015, the most of 42 tried that pile up no residue. Over the last 20 of 200 more cycles the mean growth is 0.0065 with that haste, and 0.0018 without. It makes a bare adatom, which real growth may not need."}}, "optB88-vdW": {"outcomes": {"50 to 125 °C": "no growth of CuAl", "150 to 275 °C": "no growth of CuAl, with solid C favoured", "300 to 450 °C": "self-limited growth, off the film's composition, with solid C favoured", "475 to 575 °C": "self-limited growth, off the film's composition", "600 °C": "unlimited growth, off the film's composition, with solid C favoured", "625 to 650 °C": "unlimited growth, off the film's composition, with solid C favoured; the co-reactant by itself, from the clean face, goes on depositing its own metal"}, "°C": [100, 150, 200, 250, 300, 350, 400], "Cu in a cycle": [0, 0, -0.015, 0, 1.0, 1.2, 2.5], "Al in a cycle": [0, -0.0053, -0.02, 0.01, 0.44, 0.52, 1.1], "Cu from the precursor alone, with no sink for its carbon": [0, 0, 0, 0, 0, 0, 0], "Cu from the precursor alone, if its residues can form solids, and its carbon graphite, with no barrier": [0, 0, 0, 0, 0, 0.0073, 0], "still_changing_in_the_last_cycle": "50 and 225 to 300 °C", "earlier_cycles_that_did_grow_where_the_last_doesn't,_if_ten_or_more": {"50 °C": 15, "75 °C": 11, "100 °C": 10, "125 °C": 10}, "C left in broken ligands by its first dose": [11, 12, 12, 12, 12, 12, 11], "at_275_°C_where_the_cycles_give_no_growth": {"left_on_each_nm2": {"CH2C(CH2)N*": 3.5, "Cl*": 3.3, "Cu*": 0.65, "CHCN*": 0.46}, "Cu in a cycle, as the mean of the last 20 of 200 more": 0.31, "most_limiting_step": "None was confirmed. Making CH3* → CH3(g) ten times faster both ways raises the growth a few cycles later from 0.073 to 0.13, the most of 19 tried that pile up no residue, but that gain fades. Over the last 20 of 200 more cycles the mean growth is 0.35 with that haste, and 0.31 without. No other step was followed so long."}}, "RPBE": {"outcomes": {"50 to 125 °C": "no growth of CuAl", "150 to 250 °C": "no growth of CuAl, with solid C favoured", "275 °C": "self-limited growth, off the film's composition, with solid C favoured", "300 to 375 °C": "no growth of CuAl, with solid C favoured", "400 to 425 °C": "the cycles deposit an excess of the co-reactant's metal, off the film's composition, with solid C favoured", "450 °C": "growth, with solid C favoured; the co-reactant by itself, from the clean face, goes on depositing its own metal", "475 °C": "growth; the co-reactant by itself, from the clean face, goes on depositing its own metal", "500 °C": "unlimited growth, with solid C favoured; the co-reactant by itself, from the clean face, goes on depositing its own metal", "525 °C": "growth; the co-reactant by itself, from the clean face, goes on depositing its own metal", "550 to 575 °C": "growth, off the film's composition; the co-reactant by itself, from the clean face, goes on depositing its own metal", "600 °C": "growth, off the film's composition; a dose converts or removes nearly all of the main solid within reach, so the amounts may depend on that assumed depth; the co-reactant by itself, from the clean face, goes on depositing its own metal", "625 °C": "self-limited growth", "650 °C": "self-limited growth, off the film's composition"}, "°C": [100, 150, 200, 250, 300, 350, 400], "Cu in a cycle": [0.012, 0.021, 0.12, 0.029, 0.11, 0.066, 0.37], "Al in a cycle": [0, -0.0066, -0.012, 0.099, 0.1, 0.066, 59], "Cu from the precursor alone, with no sink for its carbon": [0, 0, 0.023, 0, 0, 0, 0], "Cu from the precursor alone, if its residues can form solids, and its carbon graphite, with no barrier": [0, 0, 0.023, 0, 0, 0.013, 0.0054], "still_changing_in_the_last_cycle": "100 and 200 to 250 °C", "earlier_cycles_that_did_grow_where_the_last_doesn't,_if_ten_or_more": {"75 °C": 20, "125 °C": 11, "150 °C": 11, "175 °C": 10, "200 °C": 61, "225 °C": 31, "250 °C": 40, "300 °C": 14, "375 °C": 19}, "C left in broken ligands by its first dose": [0, 0.014, 0.36, 4.1, 11, 11, 11], "at_250_°C_where_the_cycles_give_no_growth": {"left_on_each_nm2": {"CH2C(CH2)N*": 2.8, "Al*": 2.0, "CH3C(CH2)N*": 0.52, "CH2C(CH2)NH*": 0.36}, "most_limiting_step": "Cu(iPr-amd)* → Cu* + iPr-amd*, in the dose and purge of [Cu(iPr-amd)]2. Its barrier on the bare face is 0.96 eV. Made ten times faster both ways, it raises the growth a few cycles later from 0.028 to 0.062, the most of 12 tried that pile up no residue. Over the last 20 of 200 more cycles the mean growth is 0.042 with that haste, and 0.016 without. It makes a bare adatom, which real growth may not need."}}, "rev-vdW-DF2, if every adsorbate crowds every other": {"50 to 175 °C": "no growth of CuAl", "200 to 400 °C": "no growth of CuAl, with solid C favoured", "425 to 450 °C": "self-limited growth, with solid C favoured", "475 °C": "self-limited growth; a dose converts or removes nearly all of the main solid within reach, so the amounts may depend on that assumed depth", "500 to 600 °C": "self-limited growth", "625 to 650 °C": "unlimited growth, off the film's composition, with solid C favoured"}, "rev-vdW-DF2, if a metal atom can join or leave the film with one halogen, as at a kink": {"50 to 75 °C": "no growth of CuAl", "100 to 275 °C": "no growth of CuAl, with solid C favoured", "300 to 450 °C": "self-limited growth, off the film's composition, with solid C favoured", "475 °C": "self-limited growth, off the film's composition", "500 to 525 °C": "self-limited growth; a dose converts or removes nearly all of the main solid within reach, so the amounts may depend on that assumed depth", "550 to 650 °C": "unlimited growth, off the film's composition, with solid C favoured"}}, "one_simulated_cycle": {"about": "Cycle 48 of rev-vdW-DF2's simulation at 350 °C, on each nm². Only the largest amounts are given.", "doses": [{"dose": "[Cu(iPr-amd)]2", "gases_given_off_less_taken_up": {"Al(iPr-amd)Cl2(g)": 0.39, "[Cu(iPr-amd)]2(g)": -0.2, "H2(g)": 0.071, "CH3CCH(g)": 0.009}, "left_after_its_purge": {"CHCN*": 5.4, "Cu*": 1.2, "Cl*": 1.0}, "change_in_solids": {"CuAl(s)": -0.12, "Cu3Al(s)": 0.037, "Cu9Al4(s)": -0.027}}, {"dose": "Al(CH3)2Cl", "gases_given_off_less_taken_up": {"Al(CH3)2Cl(g)": -360000, "Al(CH3)3(g)": 180000, "Al(CH3)Cl2(g)": 180000, "[Al(CH3)2Cl]2(g)": -530, "AlCl3(g)": 27, "CH3(g)": 5.3, "AlCl(g)": 1.9}, "left_after_its_purge": {"CHCN*": 5.5, "Cl*": 2.2, "Cu*": 0.37, "Al*": 0.25}, "change_in_solids": {"CuAl(s)": 0.29, "Cu9Al4(s)": 0.062, "Cu3Al(s)": -0.041, "CuAl2(s)": 0.026, "Cu2Al3(s)": 0.021}}, {"dose": "H2", "gases_given_off_less_taken_up": {"AlCl(g)": 0.23, "H2(g)": -0.074, "CH2CNH(g)": 0.024, "Al(CH3)Cl2(g)": 0.019, "AlCl3(g)": 0.018, "HCl(g)": 0.013, "CH2CCH2(g)": 0.0069}, "left_after_its_purge": {"CHCN*": 5.4, "Cl*": 1.8, "Cu*": 0.47, "Al*": 0.15}, "change_in_solids": {"CuAl(s)": -0.16}}]}, "simulated_window_up_to_400_°C": {"rev-vdW-DF2": "none", "r²SCAN+rVV10": "none", "optB88-vdW": "none", "RPBE": "none", "agreement": "No functional has one.", "rev-vdW-DF2, if every adsorbate crowds every other": "none", "rev-vdW-DF2, if a metal atom can join or leave the film with one halogen, as at a kink": "none", "self-limited growth, without the window's other conditions": {"rev-vdW-DF2": "300 to 400 °C", "r²SCAN+rVV10": "none", "optB88-vdW": "300 to 400 °C", "RPBE": "275 °C"}}}